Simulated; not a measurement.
{"formula": "NiPdGe", "space_group": "P4/nmm", "property": "dilute substitutional solute", "of": {"solute": "V"}, "method": {"name": "r²SCAN supercell, relaxed in a fixed cell and corrected for its strain", "program": "dft", "known_error": "In pure non-magnetic metals, plain r²SCAN missed 22 measured heats of solution by 0.13 eV on average and up to 0.5, 32 changes of volume by 0.6 Å³ and up to 3.8, with transition metals' the worst, and 18 bindings with a vacancy by 0.07 eV and up to 0.2, and all three heats at saturation were 0.3 to 0.7 eV too high; no compound was checked."}, "notes": ["One atom of V took the place of one of Pd or Ge or Ni in a supercell of 48 atoms that repeats every 9.5 Å, and the atoms were relaxed in the fixed cell. Each of three unlike sites was calculated."], "caution": "The crystal's structure or ground state is in some doubt; see the notes after the results.", "values": {"replaces": "Pd", "heat_of_solution_from_its_element_eV": 0.13, "chemical_potential_of_the_replaced_atom_for_that_heat_from_its_element_eV": -0.78, "heat_of_solution_at_saturation_eV": 0.79, "change_of_volume_Å3_per_solute_atom": 1.2, "solute_moment_μB": 2.2}, "structure": {"origin_choice": 2, "cell": {"a": 3.609, "c": 6.214}, "sites": [["Ni", "2a", 0.75, 0.25, 0], ["Pd", "2c", 0.25, 0.25, 0.3604], ["Ge", "2c", 0.25, 0.25, 0.7561]], "relaxed_in": "r²SCAN", "starting_structure": "a calculated one from the Materials Project"}, "ground_state": {"method": "r²SCAN", "program": "dft", "energy_above_hull_meV_per_atom": 0, "magnetic_order": "none"}, "notes_on_the_results": {"notes": ["Its heat of solution on Pd is 0.13 eV, counted from bcc V (space group Im-3m). That is for the growth of the host that favours the solute most, with a chemical potential, counted from the element at 0 K, of −0.78 eV for Pd, in equilibrium with solid NiGe from the Materials Project. The heat would be 0.82 eV on Ge and 0.86 eV on Ni, in the growth that favours each. So those differences needn't be site preferences. The V prefers the site of Pd to that of Ni by 0.74 eV where the host is grown poorest in Pd or Ni, and the site of Pd to that of Ge by 0.16 eV where it is poorest in Ge. At saturation the heat on Pd is 0.79 eV, with chemical potentials, counted from the elements at 0 K, of −0.33 eV for V and −0.44 eV for Pd, in equilibrium with solid VNiGe from the Materials Project. The higher the heat at saturation, the less dissolves.", "With the V on Pd, relaxing moves the nearest atoms: 5 Ge by under 0.01 Å on average; 4 Ni by under 0.01 Å. The V ends 0.09 Å off the site, and as nearest neighbours has 5 Ge at 2.53 to 2.64 Å and 4 Ni at 2.81 Å. By the cell's stress and the host's bulk modulus, each atom of V would swell the crystal by 1.2 Å³, or 9% of a mean atom's volume. The V has a moment of 2.19 μB. A real solute's may fluctuate or be screened, which this calculation can't show, and its size and heat depend on it. The cell has a net moment of 3.88 μB, along the solute's. The host's largest moments, up to 0.15 μB, are on 4 Ni at 2.9 Å from the solute's site.", "On Ge the V would change the volume by +1.4 Å³, has a moment of 1.27 μB, and has 4 Ni at 2.35 Å and 5 Pd at 2.47 to 2.65 Å. On Ni it would change the volume by +6.9 Å³, has a moment of 1.93 μB, and has 4 Ge at 2.46 Å, 4 Ni at 2.56 Å and 4 Pd at 2.88 Å.", "No site between the atoms was calculated. Each cell was relaxed again after the V had been pushed 0.3 Å off its place, so that no symmetry could hold it. That gained no more than 0.02 eV. A lower form may still have been missed. Zero-point motion and the entropy of vibrations are left out.", "The remaining notes are on the crystal's structure and ground state.", "Learned potentials relaxed some other structures of this formula and put them higher, and DFT didn't calculate them, so one may still be lower."]}, "run_times": {"this_property": ["Choice of a supercell: 3 s on 16 vCPUs (AMD EPYC).", "r²SCAN single point, 3 runs (6 atoms, 1,728 k-points): 14 to 16 s each on 4 vCPUs (AMD EPYC), summing to 45 s.", "r²SCAN single point, 6 runs (48 atoms, spin-polarised): from 37 s (3×3×3 k-mesh) to 2.8 min (6×6×6 k-mesh) on 16 vCPUs (AMD EPYC), summing to 9.7 min.", "r²SCAN relaxation in a fixed cell, 12 runs (48 atoms, 3×3×3 k-mesh): from 23 s (4 steps) to 3.9 min (spin-polarised, 6 steps) on 16 vCPUs (AMD EPYC), summing to 14 min.", "Together these used 6.5 vCPU-hours.", "Its runs, timed or not, include those on the perfect crystal, but not any shared ones behind its elements' energies and its competing phases."]}}